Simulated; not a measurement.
{"formula": "K3Ta2AsS11", "space_group": "Cc", "property": "an insulator's quasiparticle gap, as photoemission measures it", "method": {"name": "a repeat of G₀W₀, starting from the crystal as relaxed in r²SCAN", "program": "VASP 6.6.1", "settings": {"start": "r²SCAN"}, "as_run": ["VASP couldn't repeat G₀W₀ from r²SCAN. Its runs for the basis gave no result. GW on this cell needed more memory than we give it."], "the_first_calculation_in_general": "One step of many-body perturbation theory corrects a starting functional's band edges for screened exchange and correlation. Excitons, phonons and spin–orbit coupling, which usually lower absorption edges, are left out. Started from r²SCAN it averaged 0.1 eV above 24 simple solids' measured gaps, and started from HSE06 0.3, scattering by 0.2. From r²SCAN, shallow filled d levels left gaps too narrow, by 1.4 eV in CuCl and 0.5 in ZnO, probably partly because our basis is incomplete. Our DFT code calculates the quasiparticle levels. Our own scripts extrapolate them in plane waves and k-points, interpolate the corrections onto the crystal's denser bands, and for heavy atoms may estimate spin–orbit coupling from its effect in r²SCAN."}, "values": {}, "structure": {"cell": {"a": 14.444, "b": 12.679, "c": 9.607, "beta": 99.81}, "sites": [["K", "4a", 0, 0.0661, 0], ["K", "4a", 0.1236, 0.413, 0.7592], ["K", "4a", 0.2455, 0.0709, 0.6598], ["Ta", "4a", 0.1998, 0.23, 0.2801], ["Ta", "4a", 0.3892, 0.2914, 0.098], ["As", "4a", 0.4626, 0.1496, 0.8344], ["S", "4a", 0.0368, 0.1667, 0.6865], ["S", "4a", 0.0974, 0.3024, 0.0721], ["S", "4a", 0.1176, 0.3488, 0.4263], ["S", "4a", 0.1327, 0.0803, 0.3324], ["S", "4a", 0.2048, 0.2047, 0.0263], ["S", "4a", 0.3028, 0.4562, 0.0386], ["S", "4a", 0.3077, 0.4066, 0.2444], ["S", "4a", 0.3315, 0.2506, 0.4795], ["S", "4a", 0.3668, 0.1666, 0.3103], ["S", "4a", 0.4001, 0.3104, 0.844], ["S", "4a", 0.4066, 0.0993, 0.0324]], "relaxed_in": "r²SCAN", "starting_structure": "a measured one from the Crystallography Open Database"}, "notes_on_the_results": {"notes": ["VASP couldn't repeat G₀W₀ from r²SCAN. Its runs for the basis gave no result. GW on this cell needed more memory than we give it.", "On its main run's k-points VASP gives 3.61 eV and our DFT code 3.61. VASP's figure is set aside, since the two codes' PAW files differ in so small a basis."]}, "run_times": {"this_calculation": ["VASP, G₀W₀@r²SCAN quasiparticle energies with their ground state, 2 runs (34 atoms, 1 k-point): 23 min (2,100 bands, 100 eV screening cutoff) and 48 min (2,280 bands, 105 eV screening cutoff) on 60 vCPUs.", "VASP, G₀W₀@r²SCAN quasiparticle energies with their ground state, out of memory (34 atoms, 1 k-point, 165 eV screening cutoff): 19 min on 60 vCPUs (Intel Xeon).", "Together these used 90 vCPU-hours."]}}